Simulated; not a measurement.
{"formula": "La2Si2O7", "space_group": "P-1", "property": "point defect", "of": {"defect": "O vacancy", "site": ["O", "2i", 0.0608, 0.9817, 0.1499]}, "method": {"name": "HSE06 supercell at one k-point, with the atoms relaxed from where r²SCAN left them after a search in PBEsol, and corrected for its size, with r²SCAN's changes of energy in a larger supercell of 176 atoms", "program": "VASP 6.6.1, with our DFT code for the band gap and the permittivities, and pydefect 0.10.1 for the correction", "known_error": "Seven anion vacancies' levels were 0.5 eV from measured ones on average; those tests had no larger supercell and no relaxation in the hybrid."}, "notes": ["An element's sites are numbered in the order in which the structure lists them.", "The remaining notes are on the crystal's structure and ground state.", "The gap in r²SCAN is typically 20 to 30% too narrow, by our tests."], "caution": "Some of these results are doubtful; see the notes after them.", "values": {"host_band_gap_eV": 6.88, "stable_charges": [2, 1, 0, -1, -2], "further_charges_may_be_stable": true, "transition_levels": [{"charges": "+2/+1", "above_valence_band_eV": 2.78, "below_conduction_band_eV": 4.1}, {"charges": "+1/0", "above_valence_band_eV": 3.41, "below_conduction_band_eV": 3.47}, {"charges": "0/-1", "above_valence_band_eV": 6.11, "below_conduction_band_eV": 0.77}, {"charges": "-1/-2", "above_valence_band_eV": 6.44, "below_conduction_band_eV": 0.44}], "capture_of_a_carrier": {"charge_before": 1, "captures": "electron", "zero_phonon_line_eV": 3.47, "relaxation_energy_eV": 1.42, "mean_phonon_energy_meV": 70, "huang_rhys_factor": 20.4, "classical_barrier_to_nonradiative_capture_eV": 0.74, "emission_peak_if_radiative_eV": 2.05, "emission_width_at_300_K_eV": 0.79}}, "structure": {"cell": {"a": 6.82, "b": 6.875, "c": 12.517, "alpha": 82.84, "beta": 88.3, "gamma": 88.88}, "sites": [["La", "2i", 0.0809, 0.3337, 0.1558], ["La", "2i", 0.2377, 0.7152, 0.3517], ["La", "2i", 0.3226, 0.2631, 0.8615], ["La", "2i", 0.3692, 0.8671, 0.6394], ["Si", "2i", 0.1625, 0.8141, 0.0885], ["Si", "2i", 0.1634, 0.1942, 0.4118], ["Si", "2i", 0.2268, 0.3956, 0.6068], ["Si", "2i", 0.4302, 0.7844, 0.8962], ["O", "2i", 0.0037, 0.3266, 0.9517], ["O", "2i", 0.0182, 0.8663, 0.6546], ["O", "2i", 0.0608, 0.9817, 0.1499], ["O", "2i", 0.0766, 0.4155, 0.7086], ["O", "2i", 0.0926, 0.2832, 0.5242], ["O", "2i", 0.2937, 0.6384, 0.8385], ["O", "2i", 0.2974, 0.3521, 0.3363], ["O", "2i", 0.2995, 0.9035, 0.9827], ["O", "2i", 0.3035, 0.5971, 0.5423], ["O", "2i", 0.3085, 0.67, 0.1655], ["O", "2i", 0.3072, 0.0053, 0.447], ["O", "2i", 0.3804, 0.3151, 0.045], ["O", "2i", 0.4026, 0.2505, 0.6531], ["O", "2i", 0.4886, 0.9621, 0.8039]], "relaxed_in": "r²SCAN", "starting_structure": "a measured one from the Crystallography Open Database"}, "ground_state": {"method": "r²SCAN", "program": "our DFT code", "energy_above_hull_meV_per_atom": 0, "magnetic_order": "none"}, "notes_on_the_results": {"notes": ["Charges from +2 to −2 were calculated, in a supercell of 88 atoms whose images lie 9.6 Å apart. There, at one mean-value k-point, away from Γ, VASP relaxed 33 defect structures with PBEsol, and then, with r²SCAN, the best at each charge that the defect held. A relaxation stops, often at its first step in the second functional, once it is predicted to gain under 4 meV more in the first or 8 meV in the second, and that gain is counted. One that runs out of steps may have up to 50 meV left. The size correction (after Kumagai and Oba) uses a static permittivity of 12.8 to 15.3 by axis. Each of three sites of O had its own search through the charges. The numbers here are for the site O3, on which the defect costs least in r²SCAN, to within 0.1 eV, in mid-gap. Of the 14 sites that O has, only three were calculated.", "VASP then relaxed the perfect cell and five of the defect's structures in HSE06, on the same lattice. The perfect cell's atoms moved by up to 0.05 Å, which gained 0.05 eV, and the defect's structures were given the same moves beforehand. The valence-band top is the perfect cell's highest level, moved by r²SCAN's step from its k-point to the true top. The gap of 6.88 eV is HSE06's by our DFT code on r²SCAN's structure, plus the 0.04 eV by which relaxing widened it at the cell's k-point.", "With r²SCAN, VASP also relaxed the states that are stable or nearly so in a larger supercell, of 176 atoms whose images lie 13.8 Å apart, and corrected them likewise. That changed their energies by −0.09 eV at +2, −0.02 eV at +1, +0.01 eV at 0, −0.01 eV at −1 and −0.06 eV at −2. HSE06 wasn't run in that cell, and its energies at those charges are given the same changes.", "As the Fermi level rises through the gap, the defect's charge goes from +2 to +1, then 0, then −1, then −2. (+2/+1) lies 2.78 eV above the valence-band top and 4.10 eV below the conduction-band bottom. (+1/0) lies 3.41 eV above the valence-band top and 3.47 eV below the conduction-band bottom. (0/−1) lies 6.11 eV above the valence-band top and 0.77 eV below the conduction-band bottom. (−1/−2) lies 6.44 eV above the valence-band top and 0.44 eV below the conduction-band bottom.", "Counting from the valence-band top, the study from r²SCAN's energies, in HSE06's gap of 6.84 eV on r²SCAN's structure, has (+2/+1) at 2.61 eV; (+1/0) at 3.39 eV; (0/−1) at 5.92 eV; (−1/−2) at 6.38 eV.", "At a charge of +2, its nearest Si (at first 1.59 Å away) moves about 0.55 Å outwards. At a charge of +1, with one unpaired electron and 47% of the atoms' spin on one Si, its nearest Si (at first 1.59 Å away) moves about 0.05 Å outwards. At a charge of 0, its nearest Si (at first 1.59 Å away) moves about 0.2 Å inwards. At a charge of −1, with one unpaired electron and 79% of the atoms' spin on three La, its nearest Si (at first 1.59 Å away) moves about 0.2 Å inwards. At a charge of −2, its nearest Si (at first 1.59 Å away) moves about 0.25 Å inwards.", "The defect's own relaxation in HSE06 gained 0.02 eV at +2, 0.01 eV at +1, 0.02 eV at 0, 0.03 eV at −1 and 0.07 eV at −2.", "At a charge of +1 the defect can capture an electron from the conduction-band bottom, which frees 3.47 eV. The atoms then move, by 2.9 amu^½ Å in mass-weighted distance, and give 1.42 eV to phonons, so the emission peaks at 2.05 eV. Of that relaxation, 0.41 eV is the correction for the cell's size, mostly for the ions' polarisation beyond it. The motion and its forces are only those within the cell. By the forces that set off that motion, the phonons' mean energy is 70 meV, and so the Huang–Rhys factor is 20. That makes the band 0.74 eV wide at half its height in the cold, and 0.79 eV at 300 K. The two states' parabolas cross 0.74 eV up, which is the classical barrier to capture without light. Any error in HSE06's gap passes into these energies. Stiff modes rule the phonons' mean energy, so the Huang–Rhys factor is a lower bound. In our one test, HSE06 put the emission of C in GaN 0.6 eV too low.", "Much of the conduction-band bottom lies on La, whose 4f levels r²SCAN misplaces, so the defect's levels are less sure than usual.", "The levels on the other sites are only for information, and are from r²SCAN's energies in the first supercell, counted from HSE06's valence-band top. On O12 it costs 0.17 eV more in mid-gap, and has (+2/0) at 3.24 eV; (0/−1) at 6.17 eV; (−1/−2) at 6.43 eV. On O8 it costs 0.07 eV less in mid-gap, and has (+2/0) at 2.41 eV; (0/−2) at 5.98 eV. Another site is within 0.1 eV of the cheapest somewhere in the gap, and its donor and deepest levels may differ from the reported site's by over 0.25 eV, so the real crystal may have both sites' levels.", "The study in r²SCAN has these doubts, which the hybrid hasn't tested. At a charge of +2, the Si that has lost its O may regain a fourth bond by sharing an anion from nearby. Two thirds of such vacancies relaxed to that form in our runs, but no starting structure had it, and this one may have missed it. Of eight that missed it and were repeated in a larger supercell, two reached it there, in zircon-type YVO₄ and ScVO₄, and their energies fell by 1.7 and 1.0 eV. So here the energy at +2 may be too high, and a level too low or missing.", "HSE06 often makes so wide a gap too narrow, by a few tenths of an eV or, in the widest, by over 2 eV, so levels may lie further from one edge or both than is given, and one just inside the true gap may be missed."]}, "run_times": {"this_property": ["Our DFT code, r²SCAN single point (44 atoms, 16 k-points): 25 s on 4 vCPUs (Intel Xeon 6975P-C).", "Our DFT code, HSE06 single point with band energies (44 atoms, 12 k-points, bands at 8 k-points): 15 min on 16 vCPUs (AMD EPYC).", "Our DFT code, r²SCAN single point with band energies (44 atoms, 36 k-points, bands at 4 k-points): 16 s on 16 vCPUs (AMD EPYC).", "Our DFT code, r²SCAN DFPT Γ-point phonons, permittivity and Born charges with their ground state (44 atoms, 16 k-points, further k-points of its own for the field's response): 1.8 min on 16 vCPUs (AMD EPYC).", "pydefect, finite-size charge corrections, 47 runs: 2 to 3 s each on 4 vCPUs, summing to 1.9 min.", "Its runs, timed or not, include those on the perfect crystal, and the semilocal search for the defect's structures."]}}